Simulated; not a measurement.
{"formula": "Rb2CeU2Se6", "space_group": "C2/m", "property": "refractive index and optical absorption", "method": {"name": "r²SCAN+rVV10 by independent particles, moved to HSE06's gap, without excitons, local fields, phonons or spin–orbit coupling", "program": "dft", "known_error": "We have no test on magnets, and in our tests on 54 other crystals with direct gaps over 1.2 eV, it missed the refractive index measured below the gap by 3% on average."}, "notes": ["Spin–orbit coupling, which is left out, splits a partly filled f shell, and may change the gap and this spectrum markedly.", "The onsets share the error of HSE06's gap. We have no test on such magnets, and in our tests on four magnetic dioxides of actinides HSE06 missed the measured gap by 0.3 eV on average.", "Coordinates of k are in the reciprocal axes of the conventional cell.", "The remaining notes are on the crystal's structure and ground state.", "r²SCAN leaves the 4f electron of trivalent Ce at the Fermi level, which can make an insulator a metal. A partly filled 4f shell has several states in r²SCAN, and a calculation can end in one that is up to 0.1 eV per atom above the lowest.", "A partly filled 5f shell has several states in r²SCAN, and a calculation can end in one that is up to 0.1 eV per atom above the lowest, with another gap and another ranking of the magnetic orders.", "The ground state's moments on uranium are the spins alone, without the orbital moments that spin–orbit coupling brings. The real moments on uranium, and their order, may be quite different, or they may vanish.", "r²SCAN puts the filled 5f levels of uranium too high and the empty ones too low, so the real gap may be much wider than r²SCAN's.", "r²SCAN+rVV10 can choose the wrong magnetic order, or give one to a crystal that really has none."], "caution": "The crystal's structure or ground state is in some doubt; see the notes after the results.", "values": {"refractive_index_at_long_wavelengths": 2.81, "electronic_permittivity": 7.88, "refractive_index_at_589_nm": 2.04, "refractive_index_at_589_nm_by_polarisation": {"along b": 1.88, "at 4° from a": 2.11, "nearly perpendicular to the ab plane": 2.2}, "birefringence_at_long_wavelengths": 1.33, "birefringence_at_589_nm": 0.316, "abbe_number": null, "onset_of_direct_absorption_at_1_per_μm_eV": 0.83, "onset_above_band_gap_eV": 0.01, "onset_of_direct_absorption_at_10_per_μm_eV": 0.86, "direct_absorption_at_589_nm_per_μm": 9.5, "efficiency_of_an_ideal_solar_cell_0.5_μm_thick_by_direct_absorption_percent": 25.5}, "structure": {"cell": {"a": 7.432, "b": 12.823, "c": 8.357, "beta": 106.97}, "sites": [["Rb", "4g", 0, 0.1646, 0], ["Ce", "2c", 0, 0, 0.5], ["U", "4h", 0, 0.3339, 0.5], ["Se", "4i", 0.2782, 0, 0.3044], ["Se", "8j", 0.2325, 0.1721, 0.6964]], "relaxed_in": "r²SCAN+rVV10", "starting_structure": "a calculated one from the Alexandria database"}, "ground_state": {"method": "r²SCAN+rVV10", "program": "dft", "energy_above_hull_meV_per_atom": 11, "magnetic_order": "ferromagnetic", "kind_of_order_is_decided_in_this_method": false}, "notes_on_the_results": {"notes": ["Every transition is moved up by 0.68 eV, which makes the least direct gap 0.83 eV, as in HSE06. That is also its band gap, to within 0.02 eV.", "The transition across r²SCAN+rVV10's least direct gap, at the zone-boundary point k = (0.5, 0.5, 0), is weak: its Kane energy 2|p|²/m is 0.07 eV, as a mean over polarisations. No transition at that point up to 3.0 eV higher has a mean Kane energy of 1 eV. But absorption is strong just above that gap, so the transition across the least direct gap doesn't describe the edge.", "Some polarisation reaches 1 per μm at 0.83 eV, and at 1.73 eV all of them do, a spread of 0.89 eV. The first polarisation lies along b and the last nearly perpendicular to the ab plane, 90° apart.", "Up to 8 eV, the mean ε₂, smoothed by 0.1 eV, has peaks of 11 at 1.0 eV, 2.0 at 2.0 eV, 6.5 at 4.4 eV and 6.7 at 7.6 eV.", "Light of 589 nm lies above the direct gap, so the index there is the real part of a complex one, which we haven't tested and which can change fast with the wavelength. The mean index doesn't rise from 656 nm to 486, where it is 2.31 and 2.22, so it has no Abbe number.", "Sunlight (AM1.5G) offers 53.2 mA/cm² above the band gap of 0.82 eV, of which a film 500 nm thick on a mirror, with no reflection at its front, absorbs 51.8. With only the radiative loss of a perfect absorber with that gap, a film's efficiency would be 25.5%. That is as uncertain as the absorption near the edge.", "The shift exceeds the gap that it corrects, so the strength of the absorption near the edge is uncertain. Where that absorption is strong, the index is uncertain too, even at long wavelengths. In a magnet one shift for all transitions is crude, and those within an ion's own shell, which colour many such crystals, are missing. With uranium, spin–orbit coupling could lower the edge by anything from almost nothing to about 1.2 eV, and no value from this spectrum is corrected for that. If p, d or f levels of uranium form a band edge, spin–orbit coupling mixes them, which can brighten a weak or forbidden transition, though not one that parity forbids, and can shrink the spread between polarisations. r²SCAN+rVV10 misplaces the f levels of Ce and uranium, so the transitions from or to them are unreliable.", "The remaining notes are on the crystal's structure and ground state.", "The magnetic order is undecided, since an order that lay near or below parallel spins in rougher runs has no final run on this structure."]}, "run_times": {"this_property": ["HSE06 single point with band energies, with its SCF unconverged, 2 runs (11 atoms, 3×3×3 k-mesh, bands at 9 k-points, spin-polarised): 2.5 to 3.5 min each on 16 vCPUs (Intel Xeon).", "PBEsol+U single point, 2 runs (11 atoms, 8 k-points, spin-polarised): 39 s to 5.2 min each on 4 vCPUs (Intel Xeon).", "PBEsol+U search for the lowest filling of the orbitals (11 atoms, 8 k-points, spin-polarised, light settings): 12 min on 4 vCPUs (Intel Xeon).", "HSE06 single point with band energies, 2 runs (11 atoms, 3×3×3 k-mesh, spin-polarised): 23 min (bands at 8 k-points) and 31 min (bands at 9 k-points) on 16 vCPUs (Intel Xeon).", "r²SCAN+rVV10 single point with independent-particle optics, with its SCF unconverged, 2 runs (11 atoms, 100 k-points, 102 empty bands, spin-polarised): 8.6 to 14 min each on 16 vCPUs (Intel Xeon).", "r²SCAN+rVV10 single point with independent-particle optics (11 atoms, 100 k-points, 102 empty bands, k·p interpolation between the k-points, spin-polarised): 38 min on 32 vCPUs (Intel Xeon).", "r²SCAN+rVV10 single point with independent-particle optics (11 atoms, 100 k-points, 1 k-point for the optics, 52 empty bands, spin-polarised): 23 min on 16 vCPUs (Intel Xeon).", "Together these used 50 vCPU-hours."]}}